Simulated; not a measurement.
{"formula": "Pd5Au2Sn", "space_group": "I4/mmm", "property": "orbital make-up of the electronic states", "method": {"name": "r²SCAN, with Löwdin's projections of the states", "program": "our DFT code", "known_error": "In our tests on 61 crystals, our DFT code and VASP agreed within 0.05 eV on a centre and 1 point on a share nine times in ten, but another choice of orbitals often changes a share by 10 to 60% of itself, and typically moves a centre by 0.1 eV, or by 0.3 for an early metal's d and 0.7 for a metal's p."}, "notes": ["Our DFT code projects the states on free atoms' orbitals, made orthogonal by Löwdin's method, and our own script averages over energy, so counts and shares are approximate.", "A shell's centre is the mean energy of the middle 80% of its filled states, over all its element's atoms, and its marks are the means around their 10% and 90% points. Its count includes its share of the bonds, so a formally empty shell has one too.", "Energies are from the Fermi level, and states are counted down to −12 eV, or −17 for Sn 5s and Sn 5p. A shell may have gaps between its marks, so its centre is a mean and needn't be a level. Weight in a distant band can pull a mark far out, and the centre too.", "Densities of states are of both spins, and are converged to about 5%, except beside narrow peaks and in dips. Those at the Fermi level are averaged over about 0.1 eV, so beside a steep edge they take in its tail.", "The rest of the states lies in shells that aren't named, such as most elements' outer s, or in no orbital, as between the atoms. Most metals' empty p shells aren't projected on, so their neighbours' counts and shares take in part of that weight.", "These states are calculated without spin–orbit coupling, which would split Au 5d and Sn 5p."], "values": {"filled_shells": {"Pd 4d": {"electrons_per_atom": 9.4, "centre_eV": -2.5, "lower_mark_eV": -4.7, "upper_mark_eV": -0.8}, "Au 5d": {"electrons_per_atom": 9.7, "centre_eV": -3.93, "lower_mark_eV": -5.6, "upper_mark_eV": -1.5}, "Sn 5s": {"electrons_per_atom": 1.4, "centre_eV": -7.93, "lower_mark_eV": -9.4, "upper_mark_eV": -1.5}, "Sn 5p": {"electrons_per_atom": 2.4, "centre_eV": -4.21, "lower_mark_eV": -5.8, "upper_mark_eV": -1.5}}, "states_at_the_fermi_level_per_eV_per_atom": 0.17, "mean_states_per_eV_per_atom_in_ranges_from_the_fermi_level": {"−1.5 to 0 eV": 1.35, "−0.3 to 0 eV": 0.57, "0 to 0.3 eV": 0.16, "0 to 1.5 eV": 0.3}, "shares_at_the_fermi_level_percent": {"Pd 4d": 49, "Sn 5p": 12, "Au 5d": 10, "Sn 5s": 6, "the rest": 23}, "states_at_the_fermi_level_per_eV_per_atom_of_its_element": {"Pd 4d": 0.14, "Au 5d": 0.073, "Sn 5s": 0.077, "Sn 5p": 0.17}}, "structure": {"cell": {"a": 4.124, "c": 15.127}, "sites": [["Pd", "2a", 0, 0, 0], ["Pd", "8g", 0, 0.5, 0.1221], ["Au", "4e", 0, 0, 0.2487], ["Sn", "2b", 0, 0, 0.5]], "relaxed_in": "r²SCAN", "starting_structure": "a calculated one from the Alexandria database"}, "ground_state": {"method": "r²SCAN", "program": "our DFT code", "energy_above_hull_meV_per_atom": 0, "magnetic_order": "none"}, "notes_on_the_results": {"notes": ["Within 1.5 eV of the Fermi level the density of states, per eV and atom and averaged over about 0.1 eV, is highest (2.16) at the lower end of that range. Within 1.5 eV of the Fermi level it is lowest (0.16) at +0.15 eV."]}, "run_times": {"this_property": ["Our DFT code, r²SCAN single point with density of states (8 atoms, 9×9×9 k-mesh, 17×17×17 k-mesh for the density of states): 21 s on 16 vCPUs (AMD EPYC)."]}}